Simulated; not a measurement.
{"formula": "LiTaSe2", "space_group": "P6_3/mmc", "property": "effective masses", "method": {"name": "r²SCAN without spin–orbit coupling or phonons, as the bare bands' conductivity masses, averaged over each edge's carriers at 300 K", "program": "The DFT code and BoltzTraP2 26.3.1", "known_error": "In our tests against HSE06 with spin–orbit coupling, r²SCAN's mean masses were 8% off for the electrons of 12 semiconductors and 13% off for the holes of nine, which were mostly too light."}, "notes": ["A carrier's mass is the harmonic mean over directions.", "The distance to the next band is the least at one k-point, among the states within 0.1 eV of the edge.", "Spin–orbit coupling on its heavy atoms can change the masses markedly.", "Coordinates of k are in the reciprocal axes of the conventional cell."], "values": {"electron_mass_mₑ": 0.52, "electron_masses_by_direction_mₑ": {"in the ab plane": 0.61, "along c": 0.39}, "electron_density_of_states_mass_mₑ": 1.7, "effective_density_of_conduction_states_at_300_K_per_cm3": 5.5e+19, "conduction_bottom_at": "near k = (0.18, 0.18, 0)", "distance_to_the_next_conduction_band_eV": 0.54, "hole_mass_mₑ": 0.67, "hole_density_of_states_mass_mₑ": 0.67, "effective_density_of_valence_states_at_300_K_per_cm3": 1.4e+19, "valence_top_at": "Γ", "distance_to_the_next_valence_band_eV": 0.57}, "structure": {"cell": {"a": 3.5, "c": 13.586}, "sites": [["Li", "2a", 0, 0, 0], ["Ta", "2b", 0, 0, 0.25], ["Se", "4f", "1/3", "2/3", 0.1279]], "relaxed_in": "r²SCAN", "starting_structure": "a calculated one from the Open Quantum Materials Database"}, "ground_state": {"method": "r²SCAN", "program": "dft", "energy_above_hull_meV_per_atom": 0, "magnetic_order": "none"}, "notes_on_the_results": {"notes": ["The remaining notes are on the crystal's structure and ground state.", "At its size, the gap in r²SCAN is typically 20 to 40% too narrow, by our tests, and can be under half the real one."]}, "run_times": {"this_property": ["r²SCAN single point with band energies, 4 runs (8 atoms, 243 k-points): from 4 s (bands at 1 k-point) to 19 s (bands at 162 k-points) on 4 vCPUs, summing to 48 s.", "r²SCAN single point with band energies, 3 runs (8 atoms, 243 k-points): from 5 s (bands at 243 k-points) to 8 s (bands at 320 k-points) on 16 vCPUs, summing to 19 s.", "BoltzTraP2, band interpolation and Boltzmann transport (8 atoms, 4 bands, 449 irreducible k-points): 24 s on 4 vCPUs (AMD EPYC).", "Together these used 9.9 vCPU-minutes."]}}